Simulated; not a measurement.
{"formula": "PdAlCrO6", "space_group": "P4_2nm", "property": "effective masses", "method": {"name": "r²SCAN without spin–orbit coupling or phonons, as the bare bands' conductivity masses, averaged over each edge's carriers at 300 K", "program": "The DFT code and BoltzTraP2 26.3.1", "known_error": "We have no test on magnets, whose masses depend strongly on the functional."}, "notes": ["A carrier's mass is the harmonic mean over directions.", "The distance to the next band is the least at one k-point, among the states within 0.1 eV of the edge.", "The moments are held in their order, which a real crystal may have lost at 300 K. Another order, even of nearly the same energy, can halve or double a heavy mass.", "The remaining notes are on the crystal's structure and ground state.", "r²SCAN can choose the wrong magnetic order, or give one to a crystal that really has none."], "caution": "Some of these results are doubtful; see the notes after them.", "values": {"electron_mass_mₑ": 0.79, "electron_masses_by_direction_mₑ": {"in the ab plane": 0.54, "along c": 14}, "electron_density_of_states_mass_mₑ": 1.5, "effective_density_of_conduction_states_at_300_K_per_cm3": 4.7e+19, "conduction_bottom_at": "M", "distance_to_the_next_conduction_band_of_its_spin_eV": 0.82, "hole_mass_mₑ": 1.0, "hole_masses_by_direction_mₑ": {"in the ab plane": 0.69, "along c": 27}, "hole_density_of_states_mass_mₑ": 2.6, "effective_density_of_valence_states_at_300_K_per_cm3": 1.1e+20, "valence_top_at": "M", "distance_to_the_next_valence_band_of_its_spin_eV": 0.1}, "structure": {"cell": {"a": 4.425, "c": 8.781}, "sites": [["Pd", "2a", 0, 0, 0], ["Al", "2a", 0, 0, 0.3319], ["Cr", "2a", 0, 0, 0.6645], ["O", "4c", 0.1863, 0.1863, 0.5001], ["O", "4c", 0.2014, 0.2014, 0.1737], ["O", "4c", 0.1974, 0.1974, 0.8233]], "relaxed_in": "r²SCAN", "starting_structure": "a calculated one from the Alexandria database"}, "ground_state": {"method": "r²SCAN", "program": "dft", "energy_above_hull_meV_per_atom": 51, "magnetic_order": "antiferromagnetic"}, "notes_on_the_results": {"notes": ["The gap of these bands, 0.11 eV, is well under HSE06's, 0.90, but HSE06 can overstate the gaps of such compounds, so either may be the nearer.", "The real crystal may be a metal, without these band edges.", "The remaining notes are on the crystal's structure and ground state.", "Without a U, the gap in r²SCAN of a compound with moments on an open d shell can be several times too narrow."]}, "run_times": {"this_property": ["r²SCAN single point with band energies, 6 runs (18 atoms, 512 k-points, spin-polarised): from 35 s (bands at 64 k-points) to 55 s (bands at 320 k-points) on 16 vCPUs (AMD EPYC), summing to 4.5 min.", "BoltzTraP2, band interpolation and Boltzmann transport (18 atoms, 8 bands, 754 irreducible k-points): 34 s on 4 vCPUs (AMD EPYC).", "Together these used 75 vCPU-minutes."]}}